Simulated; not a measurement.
{"material": "amorphous SiO₂/largely crystalline HfO₂ with an oxide layer of 75% Ac and 25% Ce", "family": "dipole layers between amorphous silica and largely crystalline hafnia", "design": {"dopant": "Ac", "codopant": "Ce", "share": 25}, "added_cations_1e14_per_cm2": {"Ac": 5.44, "Ce": 1.81}, "method": "Learned potentials made this structure. NEP89 quenched the two films, and PET-MAD relaxed them, and then, with every mass set to 25 u, melted the middle of the stack at 5000 K, held it at 3200 K for 4.5 ps, cooled it to 1400 K in 9 ps and then to 100 K, and relaxed it. r²SCAN at 500 eV (PAW, Γ point, dipole correction) then relaxed it for up to 12 steps, towards 0.12 eV/Å. Atoms tagged 0 stayed where the potentials put them, and those tagged 2 moved as one body. The undoped stacks' and crystalline oxides' values were calculated beforehand in the DFT code, with the same PAW files. A threshold shift is the vacuum step of a blank, which is the same stack with a layer of HfO₂, less this stack's.", "check_against_measurements": "This method missed its check: for six elements, differences between mean shifts were 0.32 V off, where 0.25 was allowed and predicting no change gives 0.44. That supports a large change's direction, and not its size. The other quantities are unchecked. No measured shift was compared for Ac. No measured shift was compared for Ce.", "limits": "There is no silicon channel, gate metal or fixed charge, and the layer was put at the interface by hand. The potentials have no explicit long-range electrostatics. PET-MAD's energies favour large dipoles more than r²SCAN's do, so it probably exaggerates differences between layers. The slab's free faces can set its gap. The melt's height is fixed by an assumed volume for each oxide, which the added thickness mostly repeats.", "note": "This is one small glass. Its step scatters from glass to glass by 0.6 to 1.2 V, depending on the layer, so only the mean of many is a prediction. A state's shares are as the DFT code divides it among the atoms, and another division would give other shares.", "zero_of_the_shifts": "The blank only adds HfO₂ to HfO₂, which should shift nothing, yet its vacuum step lies 0.26 ± 0.05 V from that of the stack with no layer, for an unknown cause. So the zero of these shifts is unsure by about that much, and those from the blank were mostly more negative than the measured ones.", "threshold_shift_of_all_cells_V": {"mean": -0.518, "standard_error": 0.067, "cells": 126, "mean_from_the_stack_with_no_layer": -0.249}, "r2SCAN": {"vacuum_step_hafnia_less_silica_eV": -2.012, "slab_gap_eV": 1.548, "highest_filled_state_shares": {"Si": 0.03, "O": 0.94, "Hf": 0.0, "Ce": 0.0, "Ac": 0.03}, "lowest_empty_state_shares": {"Si": 0.0, "O": 0.04, "Hf": 0.0, "Ce": 0.96, "Ac": 0.0}, "threshold_shift_V": 0.639, "largest_force_left_eV_per_angstrom": 0.764, "dopants": {"Ac": {"effective_coordination_number": 5.46, "oxygen_bond_angstrom": 2.532, "share_of_its_oxygens_on_Si": 0.45, "share_of_its_oxygens_on_Hf": 0.61}, "Ce": {"effective_coordination_number": 4.93, "oxygen_bond_angstrom": 2.23, "share_of_its_oxygens_on_Si": 0.4, "share_of_its_oxygens_on_Hf": 0.9}}, "Si_O_Si_bridges": 39, "oxygens_on_one_Si": 18, "O_O_bonds": 0}, "structure_from_the_learned_potentials": {"cell_angstrom": [10.5, 10.5, 30.0], "elements": "Si Si Si O Si O Si O O O O Si Si Si Si O O Si O Si Si O O Si O Si O O Si O O Si O Si O Si Si O Si Si Si O O O O O O O O Si O O O O Si O O O O O O O O O O O O O O O O O O Hf Hf O O O O O O O O O Hf O O O O O O O O Hf O O O Hf O Hf O O Hf O Hf Hf Hf O O O Hf O O Hf Hf O O Hf O O Hf Hf O O O Hf Hf O O Hf Hf O Hf O O O O Hf Hf O O Hf O O O Ce Ce Ac O O O O O O Ac Ac O O O O Ac Ac O Ac O", "tags": "101111000111011101011101101001101000010001110000010101001001000001010111211112112111222122212111221211221122222222112222112121111211212112121221111111111111111111111", "positions_angstrom": [[8.523, 7.155, 14.555], [4.583, 10.281, 6.275], [4.479, 6.093, 10.729], [2.792, 0.865, 9.961], [6.045, 8.69, 14.496], [8.315, 3.868, 10.258], [7.96, 3.932, 8.661], [3.571, 0.845, 5.518], [2.392, 4.998, 7.78], [1.762, 4.727, 13.08], [5.643, 6.796, 9.826], [3.131, 8.592, 15.155], [2.43, 1.911, 6.034], [1.322, 0.11, 13.759], [4.975, 2.896, 10.637], [10.045, 2.966, 13.376], [4.439, 0.126, 7.878], [0.624, 3.808, 12.47], [9.932, 1.533, 7.534], [8.631, 5.165, 11.232], [6.772, 1.114, 15.096], [4.299, 6.451, 12.268], [4.771, 2.489, 9.056], [2.398, 1.608, 11.344], [4.934, 4.513, 10.752], [3.667, 1.329, 8.68], [3.03, 6.398, 9.99], [2.744, 3.464, 5.606], [8.448, 7.494, 6.832], [7.027, 7.541, 13.851], [10.225, 0.249, 13.806], [3.612, 7.319, 6.562], [9.84, 7.132, 13.714], [7.721, 10.218, 6.094], [0.664, 5.128, 5.914], [2.115, 6.365, 8.611], [6.062, 6.389, 8.301], [5.592, 0.875, 16.206], [2.249, 4.91, 6.155], [8.604, 1.15, 8.387], [9.87, 1.815, 5.93], [1.152, 2.656, 11.391], [1.892, 9.109, 14.188], [8.662, 6.46, 10.259], [9.361, 3.34, 5.592], [0.924, 1.578, 5.465], [7.606, 2.42, 8.202], [9.434, 7.773, 8.11], [8.337, 8.736, 5.792], [9.931, 7.271, 9.57], [4.711, 6.505, 7.441], [6.278, 2.304, 11.296], [7.852, 10.403, 7.706], [6.59, 2.372, 14.133], [9.651, 4.77, 6.336], [9.295, 4.494, 7.909], [0.628, 6.223, 9.181], [6.132, 10.405, 5.749], [3.072, 6.178, 5.506], [7.615, 5.077, 12.453], [4.128, 8.732, 5.976], [7.008, 7.414, 7.526], [8.808, 6.131, 6.002], [6.715, 4.896, 8.29], [2.352, 7.602, 7.572], [8.317, 1.182, 15.699], [8.712, 0.802, 5.35], [2.05, 0.379, 12.34], [2.51, 1.845, 7.662], [8.913, 0.878, 9.93], [2.749, 7.203, 15.872], [10.201, 4.931, 11.671], [8.662, 1.775, 24.576], [1.432, 6.78, 20.701], [3.251, 0.016, 20.466], [8.446, 8.159, 15.864], [4.4, 0.387, 18.818], [8.631, 3.526, 22.622], [9.416, 0.126, 19.112], [7.288, 2.688, 19.881], [0.977, 8.761, 24.65], [4.88, 5.465, 20.962], [8.301, 5.784, 15.51], [10.13, 5.452, 20.926], [4.786, 5.263, 23.106], [8.665, 8.767, 24.586], [8.629, 0.014, 22.63], [6.685, 10.168, 14.206], [5.906, 3.516, 22.81], [3.416, 1.767, 24.588], [8.634, 7.025, 22.62], [9.802, 1.871, 20.975], [0.661, 7.019, 22.82], [9.021, 3.651, 20.47], [0.258, 1.113, 17.042], [7.632, 5.201, 20.602], [3.417, 8.758, 24.576], [7.375, 7.016, 24.202], [1.895, 1.564, 20.738], [10.042, 5.271, 23.107], [0.465, 3.668, 15.947], [2.25, 5.008, 20.644], [7.37, 3.521, 24.202], [3.382, 6.996, 22.628], [8.66, 6.96, 20.356], [0.433, 1.534, 19.169], [10.042, 8.766, 23.119], [3.376, 0.02, 22.631], [3.377, 3.507, 22.622], [3.415, 5.254, 24.582], [10.042, 1.768, 23.114], [0.975, 1.769, 24.644], [0.972, 5.269, 24.64], [7.373, 0.018, 24.21], [5.305, 9.805, 17.464], [2.492, 8.436, 20.221], [0.654, 3.518, 22.824], [2.126, 0.014, 24.219], [6.226, 8.764, 24.634], [0.655, 0.016, 22.836], [6.024, 4.244, 19.838], [7.011, 6.676, 16.87], [6.221, 5.267, 24.631], [0.433, 8.506, 17.189], [8.662, 5.275, 24.573], [10.279, 2.008, 15.252], [3.02, 3.214, 20.418], [9.974, 3.428, 18.773], [4.396, 3.606, 18.913], [2.125, 7.01, 24.213], [5.177, 7.368, 20.133], [1.862, 10.436, 18.811], [4.785, 1.768, 23.112], [5.931, 8.307, 16.104], [6.223, 1.774, 24.635], [7.122, 9.753, 18.154], [7.014, 8.051, 20.292], [4.793, 8.762, 23.109], [2.18, 8.559, 18.088], [5.901, 0.017, 22.825], [4.526, 1.774, 21.025], [2.126, 3.514, 24.211], [5.907, 7.013, 22.811], [8.58, 6.603, 18.313], [2.049, 2.8, 18.522], [2.918, 1.714, 16.842], [9.264, 9.83, 17.153], [10.412, 5.514, 17.126], [4.392, 8.011, 18.37], [1.755, 1.276, 14.82], [5.673, 5.576, 15.858], [3.746, 2.458, 11.666], [3.667, 3.328, 15.967], [4.442, 8.651, 14.159], [3.75, 5.301, 17.214], [8.349, 1.603, 11.979], [1.621, 6.599, 18.62], [10.197, 8.154, 20.803], [0.098, 8.166, 10.71], [4.807, 9.107, 21.024], [7.336, 0.251, 20.396], [1.336, 7.028, 12.37], [5.953, 5.858, 18.528], [5.624, 4.603, 13.578], [3.284, 9.625, 16.446]]}, "structure_after_r2SCAN": {"cell_angstrom": [10.5, 10.5, 30.0], "elements": "Si Si Si O Si O Si O O O O Si Si Si Si O O Si O Si Si O O Si O Si O O Si O O Si O Si O Si Si O Si Si Si O O O O O O O O Si O O O O Si O O O O O O O O O O O O O O O O O O Hf Hf O O O O O O O O O Hf O O O O O O O O Hf O O O Hf O Hf O O Hf O Hf Hf Hf O O O Hf O O Hf Hf O O Hf O O Hf Hf O O O Hf Hf O O Hf Hf O Hf O O O O Hf Hf O O Hf O O O Ce Ce Ac O O O O O O Ac Ac O O O O Ac Ac O Ac O", "tags": "101111000111011101011101101001101000010001110000010101001001000001010111211112112111222122212111221211221122222222112222112121111211212112121221111111111111111111111", "positions_angstrom": [[9.084, 7.587, 14.505], [4.583, 10.281, 6.275], [4.538, 6.118, 10.719], [2.779, 0.838, 9.948], [6.743, 9.206, 14.505], [8.335, 3.964, 10.259], [7.96, 3.932, 8.661], [3.571, 0.845, 5.518], [2.392, 4.998, 7.78], [1.985, 4.949, 12.781], [5.694, 6.813, 9.82], [3.843, 9.073, 15.131], [2.43, 1.911, 6.034], [1.737, 0.474, 13.952], [4.988, 2.915, 10.648], [10.445, 3.105, 13.324], [4.439, 0.126, 7.878], [0.815, 4.018, 12.26], [9.932, 1.533, 7.534], [8.674, 5.296, 11.198], [7.344, 1.704, 15.178], [4.365, 6.64, 12.214], [4.771, 2.489, 9.056], [2.365, 1.711, 11.251], [4.92, 4.537, 10.788], [3.667, 1.329, 8.68], [3.094, 6.415, 9.947], [2.744, 3.464, 5.606], [8.448, 7.494, 6.832], [7.732, 8.162, 13.74], [10.743, 0.419, 14.564], [3.612, 7.319, 6.562], [10.521, 7.453, 13.868], [7.721, 10.218, 6.094], [0.664, 5.128, 5.914], [2.115, 6.365, 8.611], [6.062, 6.389, 8.301], [6.165, 1.463, 16.28], [2.249, 4.91, 6.155], [8.604, 1.15, 8.387], [9.87, 1.815, 5.93], [1.248, 2.889, 11.122], [2.605, 9.596, 14.207], [8.676, 6.581, 10.235], [9.361, 3.34, 5.592], [0.924, 1.578, 5.465], [7.606, 2.42, 8.202], [9.434, 7.773, 8.11], [8.337, 8.736, 5.792], [9.958, 7.368, 9.575], [4.711, 6.505, 7.441], [6.315, 2.345, 11.277], [7.852, 10.403, 7.706], [7.039, 2.827, 14.111], [9.651, 4.77, 6.336], [9.295, 4.494, 7.909], [0.659, 6.282, 9.248], [6.132, 10.405, 5.749], [3.072, 6.178, 5.506], [7.683, 5.279, 12.426], [4.128, 8.732, 5.976], [7.008, 7.414, 7.526], [8.808, 6.131, 6.002], [6.715, 4.896, 8.29], [2.352, 7.602, 7.572], [8.858, 1.908, 15.802], [8.712, 0.802, 5.35], [1.794, 0.62, 12.314], [2.51, 1.845, 7.662], [8.92, 0.916, 9.929], [3.412, 7.733, 15.934], [10.238, 5.08, 11.63], [9.431, 2.31, 24.536], [2.174, 7.324, 20.61], [4.084, 0.517, 20.426], [9.217, 8.522, 15.868], [5.494, 0.757, 19.023], [9.401, 4.06, 22.581], [10.269, 0.584, 18.968], [8.128, 3.19, 19.824], [1.746, 9.296, 24.609], [5.688, 5.959, 20.968], [8.766, 6.214, 15.383], [10.936, 5.969, 20.903], [5.555, 5.798, 23.066], [9.434, 9.302, 24.545], [9.398, 0.549, 22.589], [7.36, 10.716, 14.324], [6.675, 4.051, 22.769], [4.185, 2.302, 24.548], [9.404, 7.56, 22.58], [10.574, 2.338, 20.953], [1.431, 7.554, 22.78], [9.852, 4.142, 20.419], [1.049, 1.718, 16.977], [8.444, 5.704, 20.559], [4.186, 9.293, 24.536], [8.145, 7.551, 24.162], [2.69, 2.073, 20.664], [10.811, 5.806, 23.067], [0.953, 4.359, 15.875], [3.107, 5.585, 20.449], [8.139, 4.056, 24.162], [4.152, 7.531, 22.588], [9.46, 7.434, 20.206], [1.211, 2.024, 19.114], [10.811, 9.301, 23.079], [4.145, 0.555, 22.591], [4.146, 4.042, 22.582], [4.184, 5.789, 24.542], [10.812, 2.303, 23.074], [1.744, 2.304, 24.604], [1.742, 5.804, 24.6], [8.142, 0.553, 24.17], [6.076, 10.302, 17.458], [3.159, 9.052, 20.167], [1.423, 4.053, 22.783], [2.896, 0.549, 24.179], [6.996, 9.299, 24.593], [1.424, 0.551, 22.796], [6.828, 4.698, 19.877], [7.632, 7.069, 16.845], [6.99, 5.802, 24.591], [1.234, 9.178, 17.051], [9.432, 5.81, 24.533], [10.809, 2.689, 15.274], [3.807, 3.723, 20.392], [10.838, 3.81, 18.804], [5.215, 4.068, 18.942], [2.894, 7.545, 24.173], [6.01, 7.834, 20.114], [2.842, 11.046, 18.638], [5.554, 2.303, 23.072], [6.682, 8.785, 16.092], [6.992, 2.308, 24.595], [7.949, 10.333, 17.945], [7.82, 8.57, 20.171], [5.562, 9.297, 23.069], [2.958, 9.105, 18.033], [6.67, 0.552, 22.785], [5.315, 2.352, 21.009], [2.895, 4.049, 24.17], [6.677, 7.548, 22.771], [9.371, 7.059, 18.207], [2.916, 3.297, 18.394], [3.468, 2.207, 16.647], [9.993, 10.42, 16.923], [11.177, 6.632, 16.566], [5.135, 8.496, 18.374], [2.317, 1.829, 14.663], [6.16, 6.086, 15.93], [3.771, 2.413, 11.645], [4.242, 3.887, 15.837], [5.156, 9.094, 14.134], [4.319, 5.739, 17.429], [8.439, 1.846, 11.944], [2.242, 7.219, 18.551], [10.944, 8.662, 20.735], [0.142, 8.327, 10.642], [5.531, 9.523, 21.024], [8.165, 0.757, 20.281], [1.685, 7.275, 12.132], [6.701, 6.316, 18.569], [5.76, 4.914, 13.739], [4.076, 10.138, 16.387]]}, "run_times": ["melt and quench of 2 cells with the learned potential PET-MAD, 64 runs (165 atoms): 2,107 to 7,137 s each on 4 vCPUs (AMD EPYC, Intel Xeon).", "r²SCAN relaxation, 128 runs (165 atoms): 450 to 18,720 s each on 16 vCPUs (AMD EPYC, Intel Xeon).", "HSE06 single point, 4 runs (165 atoms): 809 to 3,202 s each on 16 vCPUs (AMD EPYC, Intel Xeon)."]}